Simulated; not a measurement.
{"formula": "YScO2S", "space_group": "P4mm", "property": "orbital make-up of the electronic states", "method": {"name": "r²SCAN, with Löwdin's projections of the states", "program": "our DFT code", "known_error": "In our tests on 61 crystals, our DFT code and VASP agreed within 0.05 eV on a centre and 1 point on a share nine times in ten, but another choice of orbitals often changes a share by 10 to 60% of itself, and typically moves a centre by 0.1 eV, or by 0.3 for an early metal's d and 0.7 for a metal's p."}, "notes": ["Our DFT code projects the states on free atoms' orbitals, made orthogonal by Löwdin's method, and our own script averages over energy, so counts and shares are approximate.", "A shell's centre is the mean energy of the middle 80% of its filled states, over all its element's atoms, and its marks are the means around their 10% and 90% points. Its count includes its share of the bonds, so a formally empty shell has one too.", "What a shell has below the lowest energy that is counted, as in the 2s bands of N, O and F, is left out, so its count can be short.", "Energies are from the valence-band top, and states are counted down to −12 eV. A shell may have gaps between its marks, so its centre is a mean and needn't be a level. Weight in a distant band can pull a mark far out, and the centre too.", "The shares of the highest filled and the lowest empty state are means over any states that are degenerate with them. Those within 0.3 eV can differ, since a flatter band nearby can outweigh that state.", "The rest of the states lies in shells that aren't named, such as most elements' outer s, or in no orbital, as between the atoms. Most metals' empty p shells aren't projected on, so their neighbours' counts and shares take in part of that weight.", "The d shells of Y and Sc are wide enough to take in part of the neighbours' states, so their weight in the filled states can be too high.", "The remaining notes are on the crystal's structure and ground state.", "The gap in r²SCAN is typically 20 to 30% too narrow, by our tests."], "structure": {"cell": {"a": 3.82, "c": 5.832}, "sites": [["Y", "1a", 0, 0, 0], ["Sc", "1b", 0.5, 0.5, 0.3408], ["O", "2c", 0.5, 0, 0.2156], ["S", "1b", 0.5, 0.5, 0.7695]], "relaxed_in": "r²SCAN", "starting_structure": "a calculated one from the Open Quantum Materials Database"}, "values": {"filled_shells": {"Y 4d": {"electrons_per_atom": 1.3, "centre_eV": -2.89, "lower_mark_eV": -7.2, "upper_mark_eV": -1.0}, "Sc 3d": {"electrons_per_atom": 1.3, "centre_eV": -2.95, "lower_mark_eV": -4.5, "upper_mark_eV": -1.1}, "O 2p": {"electrons_per_atom": 4.9, "centre_eV": -2.83, "lower_mark_eV": -4.0, "upper_mark_eV": -1.3}, "S 3p": {"electrons_per_atom": 4.9, "centre_eV": -1.18, "lower_mark_eV": -2.7, "upper_mark_eV": -0.3}}, "shares_within_0.3_eV_of_the_valence_band_top_percent": {"S 3p": 82, "O 2p": 9, "Y 4d": 6, "Sc 3d": 2, "the rest": 2}, "shares_within_0.3_eV_of_the_conduction_band_bottom_percent": {"Sc 3d": 56, "Y 4d": 24, "O 2p": 4, "S 3p": 2, "the rest": 14}, "shares_of_the_highest_filled_state_percent": {"S 3p": 79, "O 2p": 16, "Y 4d": 2, "the rest": 2}, "shares_of_the_lowest_empty_state_percent": {"Sc 3d": 59, "Y 4d": 20, "O 2p": 1, "S 3p": 1, "the rest": 19}}, "ground_state": {"method": "r²SCAN", "program": "our DFT code", "energy_above_hull_meV_per_atom": 38, "magnetic_order": "none"}, "run_times": {"this_property": ["Our DFT code, r²SCAN single point with density of states (5 atoms, 245 k-points, 2,250-point k-mesh for the density of states): 22 s on 4 vCPUs (AMD EPYC)."]}}